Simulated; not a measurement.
{"formula": "Li2MgSi", "space_group": "P-43m", "property": "Seebeck coefficient against doping and temperature", "of": {"carriers": "holes"}, "method": {"name": "Boltzmann equation at a constant relaxation time, on HSE06's bands with spin–orbit coupling, as our own script fitted them to its levels and r²SCAN's", "program": "The DFT code and BoltzTraP2 26.3.1", "known_error": "In our tests on 16 doped crystals with gaps under 1 eV in r²SCAN, it missed 66 measured coefficients by 20 μV/K in the median, and nine in ten by under 70."}, "notes": ["BoltzTraP2 interpolated the bands from 322 k-points that symmetry leaves distinct, and misses further points near the edges by about 2 meV.", "Each mass is that of one parabolic band with as many holes and the same conductivity or Seebeck coefficient. Those are of the holes alone, and count the undoped crystal's own among them.", "While one sign of carrier conducts, the coefficient depends on how the relaxation time changes with energy, and not on its length. The second set of values has scattering in proportion to the density of states, which in doped crystals missed measurements by more, nearly always falling short, and sometimes had the wrong sign.", "The highest power factor is sought among the dopings of 10¹⁷ to 10²¹ per cm³ that give the coefficient the carriers' own sign, and leave the Fermi level within 0.5 eV of the gap.", "Doping only moves the Fermi level in the static crystal's bands, which is crude at 10²¹ per cm³. Phonon drag and polarons are left out, and whether the crystal can be so doped or so heated isn't calculated.", "The remaining notes are on the crystal's structure and ground state.", "A real form can lie above another if it is made at high pressure or temperature. DFT can also misrank two forms, as r²SCAN puts rutile above anatase, and hcp Co above bcc."], "caution": "Some of these results are doubtful; see the notes after them.", "values": {"net_doping_per_cm3": [1e+18, 1e+19, 1e+20, 1e+21], "seebeck_coefficient_microvolt_per_K": {"300 K": [574, 376, 187, 46], "600 K": [338, 446, 261, 88], "900 K": [124, 262, 298, 121]}, "seebeck_coefficient_with_scattering_by_density_of_states_microvolt_per_K": {"300 K": [520, 324, 144, 38], "600 K": [94, 395, 228, 72], "900 K": [-65, 87, 261, 100]}, "conductivity_over_relaxation_time_1e18_per_ohm_m_s": {"300 K": [0.11, 1.1, 10, 80], "600 K": [0.21, 0.96, 9.2, 79], "900 K": [1.4, 1.7, 8.6, 76]}, "undoped_seebeck_coefficient_microvolt_per_K": {"300 K": 293, "600 K": 151, "900 K": 105}, "undoped_seebeck_coefficient_with_scattering_by_density_of_states_microvolt_per_K": {"300 K": -127, "600 K": -115, "900 K": -82}, "undoped_conductivity_over_relaxation_time_1e18_per_ohm_m_s": {"300 K": 0.00059, "600 K": 0.17, "900 K": 1.4}, "undoped_carriers_of_each_sign_per_cm3": {"300 K": 3400000000000000.0, "600 K": 1.1e+18, "900 K": 9.5e+18}, "fermi_level_below_the_valence_band_top_eV": {"300 K": [-0.11, -0.05, 0.02, 0.18], "600 K": [-0.25, -0.15, -0.03, 0.17], "900 K": [-0.28, -0.24, -0.09, 0.16]}, "conductivity_mass_in_electron_masses": {"300 K": [0.26, 0.26, 0.27, 0.35], "600 K": [0.3, 0.3, 0.31, 0.36], "900 K": [0.33, 0.33, 0.33, 0.37]}, "seebeck_mass_in_electron_masses": {"300 K": [1.9, 1.9, 1.9, 1.5], "600 K": [1.7, 1.7, 1.7, 1.5], "900 K": [1.6, 1.6, 1.6, 1.5]}, "highest_power_factor_over_relaxation_time_1e10_W_per_m_K2_s": {"300 K": 38, "600 K": 78, "900 K": 120}, "doping_at_that_power_factor_per_cm3": {"300 K": 2e+20, "600 K": 3e+20, "900 K": 6e+20}, "seebeck_coefficient_at_that_power_factor_microvolt_per_K": {"300 K": 153, "600 K": 165, "900 K": 163}, "gap_of_these_bands_eV": 0.49}, "structure": {"cell": {"a": 6.348}, "sites": [["Li", "1a", 0, 0, 0], ["Li", "3d", 0.5, 0, 0], ["Li", "4e", 0.227, 0.227, 0.227], ["Mg", "1b", 0.5, 0.5, 0.5], ["Mg", "3c", 0, 0.5, 0.5], ["Si", "4e", 0.7526, 0.7526, 0.7526]], "relaxed_in": "r²SCAN", "starting_structure": "a calculated one from the Materials Project"}, "ground_state": {"method": "r²SCAN", "program": "dft", "energy_above_hull_meV_per_atom": 7, "magnetic_order": "none"}, "notes_on_the_results": {"notes": ["The bands are r²SCAN's, corrected by a fit to HSE06's own levels at 35 k-points. Near the edges the fit misses a point that is left out of it by about 1 meV, on average.", "The bands have a gap of 0.49 eV, against a gap of 0.36 eV in r²SCAN with spin–orbit coupling.", "Within 0.3 eV of their top, the valence bands have maxima at a point near k = (0.2, 0.2, 0) (12 valleys) and at Γ (one valley, 0.12 eV lower). Here k is in the reciprocal axes of the conventional cell. Valleys with a barrier of under 15 meV between them count as one.", "The undoped crystal's own electrons and holes change the coefficient by 10 μV/K or more up to 10¹⁹ per cm³ at 600 K and up to 10¹⁹ at 900 K, and the second set's often at heavier doping and lower temperature too. Those values hang on the gap, and on giving electrons and holes the same relaxation time.", "The undoped values hang on the gap, and the coefficient above all on the assumption that electrons and holes have the same relaxation time. At 300, 600 and 900 K the two sets disagree even in its sign, so the bands alone don't settle it. At 300 K they hold only for a perfect crystal, since a real one's defects can outnumber so few carriers.", "The remaining notes are on the crystal's structure and ground state.", "The crystal lies 7 meV per atom above another structure of this formula, one from our own calculations in space group P6_3mc.", "In r²SCAN, a gap as narrow as this crystal's is often half the real one, or less."]}, "run_times": {"this_property": ["r²SCAN+SOC single point with band energies, 6 runs (16 atoms, 5×5×5 k-mesh): from 9 s (bands at 4 k-points) to 29 s (bands at 144 k-points) on 16 vCPUs (AMD EPYC), summing to 1.9 min.", "Gaussian-process model of a hybrid's correction to the bands, 3 runs: 2 to 3 s each on 4 vCPUs (AMD EPYC), summing to 7 s.", "HSE06+SOC single point with band energies, 2 runs (16 atoms, 3×3×3 k-mesh, light settings): 1.7 min (bands at 13 k-points) and 1.8 min (bands at 18 k-points) on 16 vCPUs (AMD EPYC).", "BoltzTraP2, band interpolation and Boltzmann transport (16 atoms, 24 bands, 322 irreducible k-points): 13 s on 4 vCPUs (AMD EPYC).", "BoltzTraP2, band interpolation and search for valleys (16 atoms, 24 bands, 322 irreducible k-points): 9 s on 4 vCPUs (AMD EPYC).", "Together these used 88 vCPU-minutes."]}}